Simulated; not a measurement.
{"formula": "LaP3O9·3H2O", "space_group": "P-6", "property": "refractive index and optical absorption", "method": {"name": "r²SCAN by independent particles, moved to HSE06's gap, without excitons, local fields, phonons or spin–orbit coupling", "program": "dft", "known_error": "In our tests on 54 crystals with direct gaps over 1.2 eV, it missed the refractive index measured below the gap by 3% on average, while Abbe numbers were about a quarter too high, and absorption near the edge was often only half the measured."}, "notes": ["r²SCAN misplaces the f levels of La, so the transitions from or to them are unreliable.", "The onsets share the error of HSE06's gap. In our tests on 19 crystals other than halides to which it gave over 6 eV, HSE06 missed the measured gap, mostly an edge of absorption, by 0.65 eV on average, and was usually too narrow.", "The remaining notes are on the crystal's structure and ground state.", "The gap in r²SCAN is typically 20 to 30% too narrow, by our tests."], "caution": "Some of these results are doubtful; see the notes after them.", "structure": {"cell": {"a": 6.699, "c": 6.183}, "sites": [["La", "1a", 0, 0, 0], ["H", "6l", 0.0411, 0.497, 0.1233], ["P", "3k", 0.3877, 0.2807, 0.5], ["O", "3j", 0.0335, 0.4043, 0], ["O", "3k", 0.476, 0.0988, 0.5], ["O", "6l", 0.2687, 0.2636, 0.2921]], "relaxed_in": "r²SCAN", "starting_structure": "a measured one from the Crystallography Open Database"}, "values": {"refractive_index_at_long_wavelengths": 1.56, "electronic_permittivity": 2.43, "refractive_index_at_589_nm": 1.57, "refractive_index_at_589_nm_by_polarisation": {"across c": 1.55, "along c": 1.6}, "birefringence_at_long_wavelengths": 0.05, "birefringence_at_589_nm": 0.051, "abbe_number": 85, "onset_of_direct_absorption_at_1_per_μm_eV": 7.68, "onset_above_band_gap_eV": 0.28, "onset_of_direct_absorption_at_10_per_μm_eV": 7.85, "direct_absorption_at_589_nm_per_μm": 0, "efficiency_of_an_ideal_solar_cell_0.5_μm_thick_by_direct_absorption_percent": 0.0}, "ground_state": {"method": "r²SCAN", "program": "dft", "energy_above_hull_meV_per_atom": 32, "magnetic_order": "none"}, "notes_on_the_results": {"notes": ["Every transition is moved up by 1.82 eV, which makes the least direct gap 7.66 eV, as in HSE06. The band gap in HSE06 is 7.39 eV, and without phonons nothing is absorbed between the two.", "The transition across r²SCAN's least direct gap, at L, is weak: its Kane energy 2|p|²/m is 0.02 eV, as a mean over polarisations (0.01 across c and 0.05 along c). That is summed over the 4 transitions within about 0.03 eV of the lowest. The first transition at that point whose mean Kane energy is 1 eV or more lies 3.06 eV higher.", "The polarisations' onsets lie close together: their spread, from where one reaches 1 per μm to where all do, is 0.02 eV.", "Up to 15 eV, the mean ε₂, smoothed, has 5 peaks, of which the lowest in energy and the most prominent are 0.42 at 7.9 eV, 2.6 at 11.0 eV, 3.1 at 13.3 eV and 2.7 at 14.0 eV.", "Spin–orbit coupling, which is left out, narrows the band gap by 0.08 eV, and may move the onsets by as much."]}, "run_times": {"this_property": ["HSE06 single point with band energies (22 atoms, 3×3×3 k-mesh, bands at 4 k-points): 15 s on 16 vCPUs (AMD EPYC).", "r²SCAN single point with independent-particle optics, 2 runs (22 atoms, 5×5×5 k-mesh): 17 s (1 k-point for the optics, 53 empty bands) and 3.7 min (73 empty bands) on 4 vCPUs (AMD EPYC).", "Together these used 20 vCPU-minutes."]}}